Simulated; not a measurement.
{"film": "amorphous InGaZnO₄ (cooled at 270 K/ps)", "defect": "an oxygen vacancy", "method": "Plane-wave PAW DFT in VASP 6.6.1, with the potentials In_d, Ga_d_GW, Zn, O and H, at 450 eV, in a periodic amorphous cell of about 72 metal atoms, made self-consistent at the one k-point (¼, ¼, ¼). Each run begins with a rough one in PBEsol, which in a charged cell gives a BRMIX warning, as it starts from neutral atoms. Every run is a single point at a structure that r²SCAN relaxed in our DFT code, in a cell that a learned potential had quenched. A defect's structure is a minimum from a search about one site. It needn't be the lowest there, nor its charge the stable one. The cell has one defect for about 100 O, and a uniform background cancels any charge. Its O are matched to the perfect film's by the least movement, which also names any vacant site, and a distance from the defect is from the nearest of that site and its H. r²SCAN and LAK are meta-GGAs, and HSE06 is a screened hybrid. A shift is a core electron's binding energy, as XPS sees it, less its element's mean in the perfect cell. An initial-state shift has no hole, and is that of the depth of r²SCAN's 1s level, for the metals too. A shift with the hole comes from the cost in total energy of taking an electron from one atom's O 1s, In 3d, Ga 2p or Zn 2p shell and out of the cell, while the valence electrons relax, without spin, and the atoms and the other core electrons are held. That cost less the 1s level's depth is set against its mean over eight O, or two atoms of that metal, drawn at random from the perfect cell, and the difference is added to the initial-state shift. A defect's cell is aligned with the perfect one on the levels of the half of the atoms that lie furthest from the defect. The atoms described are any hydroxyl's O, the nearest metal to any H on metal and, where electrons are trapped, the nearby metal or pair of metals whose spheres gain most s electrons in r²SCAN. Beside an H, those must also match the metals that hold the electrons in our DFT code. If that leaves no O or no metal, the most changed one is added, which is that within 4 Å whose 1s level the defect moves most, up or down. In, Ga and Zn count as bonded to O within 2.65, 2.35 and 2.5 Å, and to H within 2.45, 2.2 and 2.25, and H to O within 1.3.", "film's_making": "The film is modelled by 8 cubic, periodic and stoichiometric cells of 168 atoms, with no surface and no hydrogen of their own. A learned potential cooled each from a melt, at 270 K/ps from 1,900 to 700 K, at no pressure. r²SCAN relaxed the cells to zero pressure, though a cube keeps a shear stress of about 1 GPa, and aged them: it put a vacancy (neutral, and +2) or a proton at each O, or a hydride beside each metal atom, relaxed, undid that and relaxed again, and kept any form that was over 0.04 eV lower with no O–O or metal–metal bond. A wider search can still find lower ones. A sputtered or ALD film isn't made so, and its structure may differ.", "known_errors": "An initial-state shift can have the wrong sign beside a defect: in our first 450 or so defects, r²SCAN's hole added 0.4 to 1.0 eV at a hydroxyl, and took 0.3 to 1.0 eV from a metal with trapped electrons, 0.2 ± 0.1 from a hydride's metal and 0.1 ± 0.2 from an O beside a vacancy. Beside a charged defect that was alone, with no free carriers, the shifts would be roughly 0.2 eV higher for each positive charge and lower for each negative one, which can be 100% of them, and that isn't added. The few drawn atoms leave the zero of the shifts with a hole unsure by about 0.04 eV, or 8% of a shift of 0.5 eV. In five defects' cells, a cutoff of 600 eV or four k-points moved r²SCAN's shifts by at most 0.01 eV, or 2% of their mean size. Between gases, such shifts were within about 5% of those of PySCF with all electrons, though each metal had only two or three gases. No larger cell was tried, and no second code has repeated a film.", "lab_check": "Against hydroxyls' measured O 1s shifts in eight crystalline hydroxides and oxyhydroxides, r²SCAN's were 14% (0.16 eV) off on average, mostly too small, which passes our bar of 25%. LAK's and HSE06's were 12% off. In amorphous InGaZnO₄, ZnGa₂O₄ and ZnAl₂O₄, seven separations of O 1s from a metal's line, less the same in that metal's own oxide, were 92% (0.23 eV) off in r²SCAN, which misses that bar, though the sources themselves scatter by 0.1 to 0.3 eV. The shifts of metal–metal bonds in GaSe and InSe had the right sign and were 33% too small, but are too few for a test. No shift at a vacancy or a hydride was checked.", "series": "XPS shifts: oxygen vacancies in amorphous InGaZnO₄ (cooled at 270 K/ps)", "cell": {"name": "cell 5, site 114", "atoms_with_no_defect": "In24 Ga24 Zn24 O96", "side_Å": 12.91, "film's_density_g/cm³": 5.75}, "charge": "+2", "metals_about_the_vacant_site_in_the_perfect_film": "GaZn2", "atoms_within_4_Å_of_the_defect_or_described_below,_by_their_numbers_in_this_cell,_xyz_in_Å": "the vacant site: 0.00 0.00 0.00; Zn 63: 2.16 0.00 0.50; Zn 57: -0.74 2.25 0.21; O 85: -1.32 1.52 -1.42; O 77: 1.68 -1.82 0.47; Ga 47: -0.85 0.02 -2.37; Ga 41: 0.06 -2.55 0.79; Ga 28: -1.99 -0.22 1.79; O 86: -1.63 -1.91 1.01; O 109: -0.33 -0.55 2.70; O 164: -1.33 1.60 1.86; O 102: 0.88 -0.60 -2.59; O 107: -1.81 -1.46 -1.77; O 79: 1.95 1.03 2.04; O 150: -3.23 -0.11 0.35; Ga 39: 0.44 1.14 3.09; O 157: 3.13 0.72 -0.95; Zn 59: 2.17 0.89 -2.72; Ga 31: -3.05 -1.92 -0.28; O 113: 0.42 3.69 0.12; O 91: -0.51 -3.69 -0.66", "about_this_form": ["The perfect film here is a lower form of the cell, to which the search for this defect led, though the drawn atoms are the first form's.", "The film doesn't go back once this defect is undone, so its changes include a lasting rearrangement."], "atoms": [{"line": "O 1s of atom 164", "is": "the most changed O within 4 Å", "neighbours_(and_how_many_O_each_metal_has)": "Zn at 1.87 Å (3 O), Ga at 1.94 Å (5 O), In at 2.18 Å (6 O), Ga at 2.20 Å (5 O)", "from_the_defect_Å": 2.79, "in_the_perfect_film": "Ga at 1.87 Å (5 O), Zn at 1.90 Å (4 O), In at 2.05 Å (6 O)", "moved_from_there_Å": 0.28, "initial-state_shift_in_r²SCAN_eV": 0.49, "of_which_the_change_from_the_perfect_film_eV": 1.02, "shift_with_the_hole_eV": {"r²SCAN": 0.49, "LAK": 0.47, "HSE06": 0.49}}, {"line": "Zn 2p of atom 63", "is": "the most changed metal within 4 Å", "neighbours": "O at 1.86, 1.88 and 1.89 Å; nearest metal Zn at 3.09 Å", "from_the_defect_Å": 2.22, "in_the_perfect_film": "O at 1.92, 1.95, 1.97 and 2.02 Å; nearest metal Zn at 3.10 Å", "moved_from_there_Å": 0.26, "initial-state_shift_in_r²SCAN_eV": 0.5, "of_which_the_change_from_the_perfect_film_eV": 1.03, "shift_with_the_hole_eV": {"r²SCAN": 0.31, "LAK": 0.27, "HSE06": 0.33}}], "other_atoms_within_4_Å": {"columns": "the atom (and its neighbours), its distance from the defect in Å, its initial-state shift in r²SCAN, and the change in that from the perfect film, in eV", "rows": ["Zn 57 (3 O, was 4 O) 2.37 0.63 0.72", "O 85 (GaZn2, was InGaZn2) 2.46 0.65 0.18", "O 77 (GaZn2, was InGaZn2) 2.52 0.22 0.11", "Ga 47 (4 O) 2.52 0.34 0.56", "Ga 41 (4 O) 2.67 -0.05 -0.17", "Ga 28 (5 O) 2.69 -0.19 0.28", "O 86 (Ga3) 2.71 -0.30 0.24", "O 109 (InGa2) 2.78 -0.34 0.08", "O 102 (Ga2Zn) 2.80 0.40 0.69", "O 107 (Ga3) 2.93 0.28 0.14", "O 79 (GaZn2) 3.01 -0.28 0.45", "O 150 (InGa2) 3.25 -0.17 0.08", "Ga 39 (5 O, was 4 O) 3.33 0.01 0.21", "O 157 (In2Zn2) 3.35 -0.03 0.26", "Zn 59 (4 O, was 5 O) 3.60 0.40 0.41", "Ga 31 (5 O) 3.61 0.07 0.16", "O 113 (Ga2Zn) 3.72 0.05 0.07", "O 91 (InGa2) 3.78 -0.07 0.07"]}, "initial-state_shifts_in_r²SCAN_of_the_cell's_95_O": {"mean_change_from_the_perfect_film_of_the_12_within_4_Å_eV": 0.28, "greatest_eV": {"here": 0.9, "at_the_same_sites_in_the_perfect_film": 0.8}, "number_over_+0.8_eV": {"here": 1, "at_the_same_sites_in_the_perfect_film": 1}}, "rough_addition_to_the_shifts_beside_the_defect_if_it_were_alone,_with_no_background_or_free_carriers,_as_a_point_charge_in_the_film's_calculated_static_permittivity_eV": 0.42, "mean_seconds_for_one_hole_on_16_vCPUs,_with_the_last_two_starting_from_r²SCAN's_orbitals": {"the start in PBEsol": 258, "r²SCAN": 504, "LAK": 605, "HSE06": 2945}, "run_times": ["r²SCAN ground state, with core levels and field gradients, in VASP, 2 runs (167 to 168 atoms): 504 to 588 s each on 16 vCPUs (AMD EPYC, Intel Xeon).", "single points with a core hole in r²SCAN, then LAK, then HSE06, in VASP, 2 runs (167 atoms): 3,967 to 4,660 s each on 16 vCPUs (AMD EPYC, Intel Xeon).", "LAK ground state, with core levels and field gradients, in VASP (167 atoms): 4,141 s on 16 vCPUs (AMD EPYC).", "HSE06 ground state, with core levels and field gradients, in VASP (167 atoms): 3,649 s on 16 vCPUs (Intel Xeon)."]}